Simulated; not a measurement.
{"formula": "CaRhSb", "space_group": "Pnma", "property": "plasma frequency and Fermi velocity", "method": {"name": "r²SCAN", "program": "The DFT code and BoltzTraP2 26.3.1", "known_error": "In our tests on 28 metals, its plasma frequencies missed the measured ones by 13% in the median and were mostly too high, most of all in the magnets Fe and FeSn, at 1.7 and 2.6 times the measured."}, "notes": ["BoltzTraP2 interpolated the bands from 360 irreducible k-points. The sums over the Fermi surface are at 300 K, without spin–orbit coupling. The plasma frequency is Drude's, unscreened. All electrons are taken to have one mean free path λ, which isn't calculated. Correlations that make electrons heavier are left out."], "caution": "The crystal's structure or ground state is in some doubt; see the notes after the results.", "structure": {"cell": {"a": 7.359, "b": 4.59, "c": 7.707}, "sites": [["Ca", "4c", 0.0125, 0.25, 0.1961], ["Rh", "4c", 0.3162, 0.25, 0.9148], ["Sb", "4c", 0.189, 0.25, 0.5904]], "relaxed_in": "r²SCAN", "starting_structure": "a calculated one from the Open Quantum Materials Database"}, "values": {"plasma_frequency_eV": 3.58, "rms_fermi_velocity_1e5_m_per_s": 4.36, "resistivity_times_mean_free_path_1e-16_ohm_m2": 18.2, "lowest_plasma_frequency_eV": 2.84, "highest_plasma_frequency_eV": 4.24, "resistivity_times_mean_free_path_along_best_axis_1e-16_ohm_m2": 13.4, "resistivity_times_mean_free_path_along_worst_axis_1e-16_ohm_m2": 27.1}, "ground_state": {"method": "r²SCAN", "program": "dft", "energy_above_hull_meV_per_atom": 14, "magnetic_order": "none"}, "notes_on_the_results": {"notes": ["The plasma frequency is 4.24 eV along b, 3.53 along c and 2.84 along a, with a root mean square of 3.58. On their own k-mesh, these sums have 0.56 states per eV and atom at the Fermi level.", "The resistivity times λ is 13.4 × 10⁻¹⁶ Ω m² along b, 18.9 along c and 27.1 along a, with a harmonic mean of 18.2.", "The remaining notes are on the crystal's structure and ground state.", "Started from a learned potential's guess instead, DFT relaxes the crystal into another form, with space group Pnma and 21.69 Å³ per atom, which is 9 meV per atom lower.", "Another structure of this formula, one from OQMD in space group Pnma too but with its atoms arranged differently, lies 9 meV per atom below the crystal."]}, "run_times": {"this_property": ["r²SCAN single point with band energies, 5 runs (12 atoms, 200 k-points): from 16 s (bands at 63 k-points) to 25 s (bands at 320 k-points) on 16 vCPUs (AMD EPYC), summing to 1.7 min.", "BoltzTraP2, band interpolation and Boltzmann transport, 3 runs (12 atoms, 9 bands): from 3 s (63 irreducible k-points) to 4 s (360 irreducible k-points) on 4 vCPUs, summing to 11 s.", "Together these used 28 vCPU-minutes."]}}